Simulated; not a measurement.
{"formula": "Tl3BSe3", "space_group": "P2_1/m", "property": "point defect", "of": {"defect": "Br on Se's site", "site": ["Se", "4f", 0.2456, 0.5822, 0.1669]}, "method": {"name": "r²SCAN+rVV10 supercell at one k-point, searched from several starting structures in PBEsol, corrected for its size, and set against HSE06's band edges", "program": "VASP 6.6.1, with our DFT code for the band edges and the permittivity, and pydefect 0.10.1 for the correction"}, "notes": ["Br₂ is taken as no richer than at 1000 K and 1 bar, and all else is at 0 K.", "Only the nearest neighbours are listed, so longer bonds may be left out.", "The remaining notes are on the crystal's structure and ground state.", "Without spin–orbit coupling, a narrow gap in r²SCAN+rVV10 of a compound of Sb, Te, Hg or Tl can be too wide as well as too narrow.", "With spin–orbit coupling a gap in r²SCAN+rVV10 is usually too narrow, so it needn't be nearer the real one than the gap without."], "caution": "Some of these results are doubtful; see the notes after them.", "structure": {"cell": {"a": 5.546, "b": 10.098, "c": 6.832, "beta": 97.01}, "sites": [["Tl", "2e", 0.1921, 0.25, 0.0201], ["Tl", "4f", 0.2679, 0.5571, 0.6672], ["B", "2e", 0.6071, 0.25, 0.7389], ["Se", "2e", 0.3106, 0.25, 0.5519], ["Se", "4f", 0.2456, 0.5822, 0.1669]], "relaxed_in": "r²SCAN+rVV10", "starting_structure": "a measured one from the Crystallography Open Database"}, "values": {"host_band_gap_eV": 1.23, "stable_charges": [1, 0], "transition_levels": [{"charges": "+1/0", "above_valence_band_eV": 1.23, "below_conduction_band_eV": 0.01, "kind": "shallow donor"}], "formation_energy_with_fermi_level_at_valence_band_top_eV": {"+1": 0.49, "0": 1.72}, "formation_energy_with_fermi_level_in_mid_gap_eV": 1.1, "growth_for_these_energies": {"favours_the_defect": "most", "chemical_potentials_from_elements_at_0_K_eV": {"Br": -1.36, "Se": -0.21}, "in_equilibrium_with": ["solid Tl₄B₉Se₉ (structure by analogy)", "solid TlBSe₂ (structure by analogy)", "solid Tl₅Se₂Br from the Materials Project"]}}, "ground_state": {"method": "r²SCAN+rVV10", "program": "our DFT code", "energy_above_hull_meV_per_atom": 0, "magnetic_order": "none"}, "notes_on_the_results": {"notes": ["Charges from +1 to −1 were calculated, in a supercell of 56 atoms whose images lie 12.2 Å apart. There, at one mean-value k-point, away from Γ, VASP relaxed ten defect structures with PBEsol, and then, with r²SCAN+rVV10, the best at each charge that the defect held. A relaxation stops, often at its first step in the second functional, once it is predicted to gain under 4 meV more in the first or 8 meV in the second, and that gain is counted. One that runs out of steps may have up to 50 meV left. The size correction (after Kumagai and Oba) uses a static permittivity of 22 to 32 by axis. Of two sites it is on the one that is lowest at a charge of +1, by 0.02 eV in PBEsol. Its other charges were started only there, and on another site its levels may differ.", "Aligned by the mean electrostatic potential, HSE06's valence-band top lies 0.10 eV below r²SCAN+rVV10's, and its conduction-band bottom 0.09 eV above r²SCAN+rVV10's, whose gap is 1.05 eV with the supercell's settings. These values leave out spin–orbit coupling, which narrows the ground state's gap by 0.14 eV. Unless it is said below, a deep level stays put while those edges move, so its depth changes by that edge's shift.", "The level (+1/0) is shallow: no deeper state of its electron was found by a search that began in PBEsol, and a hydrogen-like model with a calculated band mass of 0.28 free-electron masses binds it by under 0.01 eV.", "At a charge of +1, it has 1 B at 2.02 Å, where Se had 1 B at 1.96 Å.", "At a charge of −1 the extra electrons spread widely from each of the search's usual starting structures that settled in PBEsol, whose conduction band lies too low. So three distorted starting structures were relaxed again at a k-point where that band lies 0.43 eV higher. None gave a settled structure with those electrons localised in the gap. A DX centre isn't ruled out."], "on_the_method": {"known_error": "Twenty donors' levels were 0.15 eV from measured ones on average, but the seven deeper than 0.1 eV were 0.4 off and the worst 1.4; formation energies were 0.5 eV off for Schottky and Frenkel pairs, nearly all in halides, and a like calculation of neutral oxygen vacancies was 0.8 eV off."}}, "run_times": {"this_property": ["Our DFT code, r²SCAN single point (14 atoms, 24 k-points): 13 s on 4 vCPUs (AMD EPYC).", "Our DFT code, r²SCAN single point (14 atoms, 108 k-points): 11 s on 16 vCPUs (AMD EPYC).", "Our DFT code, r²SCAN single point with band energies, 3 runs (14 atoms, 24 k-points): from 10 s (bands at 57 k-points) to 13 s (bands at 78 k-points) on 16 vCPUs (AMD EPYC), summing to 33 s.", "Our DFT code, HSE06 single point with band energies (14 atoms, 40 k-points, bands at 5 k-points): 4.2 min on 16 vCPUs (AMD EPYC).", "Our DFT code, r²SCAN single point with band energies (14 atoms, 72 k-points, bands at 4 k-points): 17 s on 4 vCPUs (AMD EPYC).", "Our DFT code, r²SCAN DFPT Γ-point phonons, permittivity and Born charges with their ground state (14 atoms, 60 k-points, further k-points of its own for the field's response): 2.7 min on 16 vCPUs (AMD EPYC).", "pydefect, finite-size charge corrections, 9 runs: 2 to 3 s each on 4 vCPUs, summing to 20 s.", "Its runs, timed or not, include those on the perfect crystal, and any on an element, but not those behind its hull of competing phases."]}}